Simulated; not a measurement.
{"formula": "Ag2CdSiS4", "space_group": "Pmn2_1", "property": "infrared spectrum", "method": {"name": "r²SCAN, from the harmonic vibrations at Γ and the Born charges", "program": "dft", "known_error": "In our tests of r²SCAN on 200 measured infrared and Raman lines of 41 crystals, half of the frequencies were within 1.6% and nine in ten within 7%, soft ones worst, but no intensity was compared with a measurement."}, "notes": ["By symmetry, the optical modes are 10A2, seen in Raman spectra alone; and 13A1 + 9B1 + 13B2, seen in both Raman and infrared spectra.", "The lines are at their harmonic, transverse frequencies. Stability away from Γ wasn't calculated. Only some are described one by one, mostly the strongest. Intensities are areas, averaged over directions and for a mole of the formula as it's written. A relative one has the largest as 100, and is null where symmetry forbids the line. Brackets give the direction of the field that is absorbed. Only the main shares of the kinetic energy are given. A line with no motion named may still stretch bonds.", "The remaining notes are on the crystal's structure and ground state.", "r²SCAN puts Cu's and Ag's filled d levels too high, so such a compound's gap is typically 0.6 to 1.1 eV too narrow, and can close."], "caution": "Some of these results are doubtful; see the notes after them.", "structure": {"cell": {"a": 7.648, "b": 7.045, "c": 6.606}, "sites": [["Ag", "4b", 0.2397, 0.173, 0], ["Cd", "2a", 0, 0.3633, 0.4814], ["Si", "2a", 0, 0.6766, 0.9834], ["S", "2a", 0, 0.3945, 0.8679], ["S", "2a", 0, 0.6815, 0.3057], ["S", "4b", 0.2263, 0.8279, 0.88]], "relaxed_in": "r²SCAN", "starting_structure": "a calculated one from the Materials Cloud three-dimensional crystals database, as copied in the data set Massive Atomic Diversity"}, "values": {"infrared_active_lines": 35, "strongest_line_cm-1": 493, "its_intensity_km_per_mol": 631, "total_intensity_km_per_mol": 2479, "highest_polar_longitudinal_frequency_cm-1": 542, "lines": [{"frequency_cm-1": 32, "symmetry": "A2", "relative_intensity": null, "raman_active": true, "kinetic_energy": "Ag 88%"}, {"frequency_cm-1": 139, "symmetry": "B1 (∥ a)", "relative_intensity": 24, "raman_active": true, "kinetic_energy": "S 55%, Cd 17%, Ag 17%", "motion": "shifts SiS₄ groups"}, {"frequency_cm-1": 149, "symmetry": "B2 (∥ b)", "relative_intensity": 17, "raman_active": true, "kinetic_energy": "S 47%, Si 21%, Ag 18%", "motion": "shifts SiS₄ groups"}, {"frequency_cm-1": 159, "symmetry": "A1 (∥ c)", "relative_intensity": 20, "raman_active": true, "kinetic_energy": "S 52%, Ag 18%, Si 17%", "motion": "shifts SiS₄ groups"}, {"frequency_cm-1": 254, "symmetry": "B1 (∥ a)", "relative_intensity": 9, "raman_active": true, "kinetic_energy": "S 89%", "motion": "bends SiS₄ groups"}, {"frequency_cm-1": 293, "symmetry": "B2 (∥ b)", "relative_intensity": 11, "raman_active": true, "kinetic_energy": "S 87%", "motion": "bends SiS₄ groups"}, {"frequency_cm-1": 479, "symmetry": "B1 (∥ a)", "relative_intensity": 95, "raman_active": true, "kinetic_energy": "Si 63%, S 37%", "motion": "stretches Si–S antisymmetrically"}, {"frequency_cm-1": 493, "symmetry": "A1 (∥ c)", "relative_intensity": 100, "raman_active": true, "kinetic_energy": "Si 61%, S 39%", "motion": "stretches Si–S antisymmetrically"}, {"frequency_cm-1": 511, "symmetry": "B2 (∥ b)", "relative_intensity": 25, "raman_active": true, "kinetic_energy": "Si 64%, S 36%", "motion": "stretches Si–S antisymmetrically"}, {"frequency_cm-1": 519, "symmetry": "B2 (∥ b)", "relative_intensity": 56, "raman_active": true, "kinetic_energy": "Si 64%, S 36%", "motion": "stretches Si–S antisymmetrically"}], "all_absorbing_lines_cm-1": [37, 38, 45, 48, 53, 63, 73, 73, 77, 86, 92, 139, 149, 159, 174, 189, 218, 223, 225, 232, 254, 266, 271, 276, 285, 286, 293, 299, 391, 393, 479, 493, 502, 511, 519], "their_relative_intensities": [0, 0, 0, 0, 0, 0, 0, 0, 0, 1, 1, 24, 17, 20, 2, 0, 1, 1, 3, 0, 9, 4, 5, 0, 8, 2, 11, 1, 1, 0, 95, 100, 8, 25, 56]}, "ground_state": {"method": "r²SCAN", "program": "dft", "energy_above_hull_meV_per_atom": 0, "magnetic_order": "none"}, "notes_on_the_results": {"notes": ["The second strongest line, at 479 cm⁻¹, is 95% as strong as the strongest, so a small error could make them change places.", "The Born charges, as means over directions and each element's atoms, are 1.04 for Ag, 2.28 for Cd, 2.90 for Si and −1.82 for S."]}, "run_times": {"this_property": ["r²SCAN DFPT Γ-point phonons, permittivity and Born charges with their ground state (16 atoms, 48 k-points, 384-point k-mesh for the field's response in a reduced basis): 7.0 min on 16 vCPUs (AMD EPYC)."]}}